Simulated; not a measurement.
{"molecule": "SiH3(SMe)", "what": "The cross section and rate for the ionisation of (methanethiolato)silane by electrons, with its polarisability, in the gas", "formula": "CH6SSi", "ligands": {"SMe": "methanethiolato"}, "about": "Each species is calculated as one molecule in vacuum, in its lowest form found. Molecules are chosen to fill series, and some have never been made.", "series": ["The ions of MH3(SMe), in the gas", "The ions of Si(SMe)X3, in the gas", "The ions of SiH3X, in the gas"], "method": {"structure": "The lowest form found of the neutral, a singlet, from starts that the learned potential OrbMol-v2 proposed. It was relaxed in ωB97X-D3(BJ), in PySCF.", "cross_section": "The binary-encounter-Bethe (BEB) model of Kim and Rudd (Phys. Rev. A 50, 3954), a formula with no fitted constant, on the binding and kinetic energies of Hartree–Fock orbitals from PySCF 2.15.1. Those are in def2-TZVP. The level with the largest share (96%) of the orbital that ωB97X-D3(BJ)'s ion lacks is moved to ωB97M-V's vertical ionisation energy, as is any that lies above that, and the others keep Hartree–Fock's energies, which are often too deep. The rates depend strongly on those levels, so they're rougher than the peak. It's the total over all the ions that a collision gives, but leaves out excitation followed by autoionisation. Orbitals of like energies are listed together. Atoms beyond Ne have that basis uncontracted, and SBKJC core potentials, after Huo and Kim (Chem. Phys. Lett. 319, 576). Ionisation from those cores is left out.", "on_G₀W₀'s_levels": "The same sum, on ωB97X-D3(BJ)'s orbitals in that basis, with their binding energies from PySCF's G₀W₀ (density-fitted, by analytic continuation), and with no level moved. Each estimates a band of the photoelectron spectrum, without spin–orbit coupling, though beyond about 20 eV a real band often breaks up into satellites. Levels that DFT puts deeper than 40 eV only keep DFT's energies, and are marked so. A level's make-up is Löwdin's, in the free atoms' orbitals.", "dipole_and_polarisability": "ωB97M-V without its VV10 term, in PySCF, with all electrons in x2c-TZVPPall and diffuse functions. The polarisability is the electronic part alone, from the dipole in small static fields."}, "checks_against_measurements": ["On 13 measured peak cross sections of main-group molecules (etchants, CO2 and halides of Si, Ga, Ge and Sn), BEB on Hartree–Fock's levels is off by a mean of 1.54 Å² (20.6%), and it misses the limits that were set beforehand (20% in values, 50% in their differences, and 85% of those with the right sign). Its mean signed error is -9.8%, and its largest is 3.71 Å². Its differences between related molecules are 38% off, and 10 of the 11 that are clearly not zero have the right sign. On those 13, BEB on G₀W₀'s levels is off by 22.7%, and misses the limits too. On 7 more (alcohols, oxides of nitrogen and C2H2), which are too few to judge, the two are off by 12.5% and 20.6%, or 16.1% and 19.5% with a rough value for SiMe4.", "The rates, and the cross sections away from the peak, aren't checked.", "On 240 measured photoelectron bands up to 20 eV, of 50 small closed-shell molecules with no metal (matched in order), G₀W₀ is off by a mean of 0.24 eV (1.6%) and at most 1.0 eV, which passes the limit of 3% that was set beforehand. On 58 measured first bands of closed shells, many with heavy atoms, G₀W₀ is off by a mean of 0.15 eV (1.3%) and at most 0.5 eV, which passes the limit of 3% that was set beforehand. Radicals' aren't checked.", "On 16 measured polarisabilities (of hydrides, halides, three metallocenes and OsO4), ωB97M-V is off by a mean of 0.31 Å³ (3.6%), which passes the limit of 6% that was set beforehand, as do its trends. It had no case like this one, so this counts as unchecked."], "vertical_ionisation_energy_eV": {"ωB97M-V": 9.21, "PBE0-D3(BJ)": 9.09, "r²SCAN-D4": 9.04, "B2GP-PLYP-D3(BJ)": 9.17, "CCSD(T)": 9.29}, "Hartree–Fock_orbitals_[binding_eV,kinetic_eV,electrons]": [[9.7, 19.8, 2, "moved to the ionisation energy"], [11.6, 20.1, 2], [12.9, 20.2, 2], [13.4, 15.1, 2], [14.1, 19.2, 2], [16.2, 24.5, 4], [19.2, 11.5, 2], [23.6, 22.2, 2], [28.3, 22.6, 2], [306.5, 436.0, 2]], "BEB_cross_section_Å²": {"10 eV": 0.165, "12 eV": 0.638, "15 eV": 1.92, "20 eV": 4.52, "30 eV": 8.1, "50 eV": 10.6, "70 eV": 10.8, "100 eV": 10.2, "200 eV": 7.69, "500 eV": 4.33, "1000 eV": 2.58}, "its_peak": {"eV": 64, "Å²": 10.9}, "BEB_rate_coefficient_for_Maxwellian_electrons_m³_per_s": {"kT = 2 eV": {"value": 3.5e-16, "with_the_methods'_highest_and_lowest_ionisation_energies": [3.4e-16, 3.9e-16]}, "kT = 3 eV": {"value": 2.7e-15, "with_the_methods'_highest_and_lowest_ionisation_energies": [2.6e-15, 2.8e-15]}, "kT = 5 eV": {"value": 1.7e-14, "with_the_methods'_highest_and_lowest_ionisation_energies": [1.6e-14, 1.7e-14]}, "kT = 10 eV": {"value": 8.2e-14, "with_the_methods'_highest_and_lowest_ionisation_energies": [8.1e-14, 8.3e-14]}}, "on_G₀W₀'s_levels": {"G₀W₀_levels_[binding_eV,kinetic_eV,electrons,make-up]": [[9.4, 20.2, 2, "85% S 3p"], [11.2, 20.5, 2, "64% S 3p"], [12.4, 19.7, 2, "45% H 1s, 25% Si 3p"], [12.9, 15.3, 2, "54% H 1s, 37% Si 3p"], [13.5, 20.3, 2, "30% S 3p, 22% H 1s"], [15.3, 24.5, 4, "54% C 2p, 33% H 1s"], [17.8, 11.8, 2, "37% H 1s, 35% Si 3s"], [20.9, 23.4, 2, "28% S 3s, 23% H 1s"], [24.5, 22.0, 2, "35% S 3s, 31% C 2s"], [280.4, 435.5, 2, "99% C 1s", "DFT's"]], "BEB_cross_section_Å²": {"10 eV": 0.119, "12 eV": 0.623, "15 eV": 2.11, "20 eV": 5.03, "30 eV": 8.91, "50 eV": 11.5, "70 eV": 11.7, "100 eV": 10.9, "200 eV": 8.19, "500 eV": 4.58, "1000 eV": 2.72}, "its_peak": {"eV": 62, "Å²": 11.7}, "BEB_rate_coefficient_for_Maxwellian_electrons_m³_per_s": {"kT = 2 eV": 3.6e-16, "kT = 3 eV": 2.9e-15, "kT = 5 eV": 1.8e-14, "kT = 10 eV": 9e-14}, "agreement": "Its first level, at 9.40 eV, is 2% above ωB97M-V's vertical ionisation energy. Its peak is 8% above that on Hartree–Fock's levels, and its rate at kT = 3 eV is 7% above theirs."}, "in_ωB97M-V": {"dipole_moment_D": 1.37, "mean_polarisability_Å³": 9.43}, "atoms_in_ωB97X-D3(BJ)_Å": "Si 0.000 0.000 0.000; H 1.344 0.269 -0.558; H -0.759 1.267 0.150; H 0.116 -0.627 1.341; C -2.553 -1.479 -0.475; S -0.974 -1.303 -1.358; H -3.052 -0.515 -0.374; H -3.182 -2.141 -1.069; H -2.402 -1.924 0.509", "run_times": ["ωB97X-D3(BJ) relaxations of a neutral species, with its vibrations, and its single points in four functionals and with spin–orbit coupling, and its ions at that structure, its Hartree–Fock orbitals and its dipole in small fields, in PySCF (9 atoms): 161 s on 4 vCPUs (AMD EPYC).", "ωB97X-D3(BJ) single points of a neutral and its cation, with the neutral's Hartree–Fock orbitals and G0W0 levels, in PySCF (9 atoms): 29 s on 4 vCPUs (Intel Xeon)."]}